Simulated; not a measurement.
{"formula": "Ti3Cu2Ga", "space_group": "P4/mmm", "property": "magnetic moments under pressure", "method": {"name": "r²SCAN, from cells of slightly less and more volume with the shape and atoms relaxed, at 0 K", "program": "dft", "known_error": "In our tests of r²SCAN on three strongly magnetic metals, the net moment's fall with pressure was within 12% of the measured one in two of them, but three times too small in YFe₂, and in 29 crystals whose d ln m/d ln V was 1 or more, another meta-GGA found no magnetic order in half, and typically differed by a factor of two in the rest."}, "notes": ["The remaining notes are on the crystal's structure and ground state.", "r²SCAN can give a metal moments that are too large, or that the real one lacks, and can choose the wrong order."], "caution": "The crystal's structure or ground state is in some doubt; see the notes after the results.", "structure": {"cell": {"a": 2.793, "c": 11.297}, "sites": [["Ti", "1a", 0, 0, 0], ["Ti", "2g", 0, 0, 0.3245], ["Cu", "2h", 0.5, 0.5, 0.162], ["Ga", "1d", 0.5, 0.5, 0.5]], "relaxed_in": "r²SCAN", "starting_structure": "a calculated one from the Alexandria database"}, "values": {"log_moment_slope_with_log_volume": 1.03, "hydrostatic_bulk_modulus_GPa": 129}, "ground_state": {"method": "r²SCAN", "program": "dft", "energy_above_hull_meV_per_atom": 72, "magnetic_order": "antiferromagnetic", "kind_of_order_is_decided_in_this_method": false}, "notes_on_the_results": {"notes": ["With 2% less and more volume (steps of 0.02 in ln V), and the shape and atoms relaxed, in the same magnetic order, the pressure changes by +2.69 and −2.47 GPa, which is a bulk modulus of 129 GPa. Each 1% of volume changes a by 0.39% and c by 0.22%.", "The integral of the spin density's size, which is 0.45 μB per atom, changes by −2.01% when squeezed and by +2.12% when stretched, so d ln m/d ln V is 1.03.", "The remaining notes are on the crystal's structure and ground state.", "The magnetic order is undecided, since the lowest states are too close to rank with confidence."]}, "run_times": {"this_property": ["r²SCAN relaxation in a fixed cell, 5 runs (12 atoms, 676 k-points, spin-polarised): from 21 s (3 steps) to 52 s (1 step) on 16 vCPUs, summing to 2.7 min."]}}